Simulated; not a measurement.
{"formula": "RbCuAu2S2", "space_group": "C2/m", "property": "refractive index and optical absorption", "method": {"name": "r²SCAN+rVV10 by independent particles, moved to HSE06's gap, without excitons, local fields, phonons or spin–orbit coupling", "program": "dft", "known_error": "In our tests on 54 crystals with direct gaps over 1.2 eV, it missed the refractive index measured below the gap by 3% on average, while Abbe numbers were about a quarter too high, and absorption near the edge was often only half the measured."}, "notes": ["If p, d or f levels of Au form a band edge, spin–orbit coupling mixes them, which can shrink the spread between polarisations.", "The onsets share the error of HSE06's gap. In our tests on 80 compounds of Cu or Ag, HSE06 missed the measured gap by 0.35 eV on average, and was usually too narrow.", "Coordinates of k are in the reciprocal axes of the conventional cell.", "The remaining notes are on the crystal's structure and ground state.", "r²SCAN+rVV10 puts Cu's and Ag's filled d levels too high, so such a compound's gap is typically 0.6 to 1.1 eV too narrow, and can close."], "caution": "Some of these results are doubtful; see the notes after them.", "structure": {"cell": {"a": 9.322, "b": 6.077, "c": 5.347, "beta": 90.24}, "sites": [["Rb", "2a", 0, 0, 0], ["Cu", "2d", 0, 0.5, 0.5], ["Au", "4f", 0.25, 0.25, 0.5], ["S", "4i", 0.3414, 0, 0.794]], "relaxed_in": "r²SCAN+rVV10", "starting_structure": "a guess, made by putting other elements into another crystal's structure, and relaxing or resizing it with learned potentials"}, "values": {"refractive_index_at_long_wavelengths": 2.44, "electronic_permittivity": 5.95, "refractive_index_at_589_nm": 2.68, "refractive_index_at_589_nm_by_polarisation": {"at 11° from c": 2.36, "at 11° from a": 2.78, "along b": 2.87}, "birefringence_at_long_wavelengths": 0.346, "birefringence_at_589_nm": 0.516, "abbe_number": null, "onset_of_direct_absorption_at_1_per_μm_eV": 2.59, "onset_above_band_gap_eV": 0.62, "onset_of_direct_absorption_at_10_per_μm_eV": 2.97, "direct_absorption_at_589_nm_per_μm": 0, "efficiency_of_an_ideal_solar_cell_0.5_μm_thick_by_direct_absorption_percent": 7.6}, "ground_state": {"method": "r²SCAN+rVV10", "program": "dft", "energy_above_hull_meV_per_atom": 17, "magnetic_order": "none"}, "notes_on_the_results": {"notes": ["Every transition is moved up by 0.75 eV, which makes the least direct gap 2.59 eV, as in HSE06. The band gap in HSE06 is 1.97 eV, and without phonons nothing is absorbed between the two.", "The transition across r²SCAN+rVV10's least direct gap, at a point near k = (0.01, 0, −0.06), is allowed: its Kane energy 2|p|²/m is 1.60 eV, as a mean over polarisations.", "Some polarisation reaches 1 per μm at 2.59 eV, and at 3.02 eV all of them do, a spread of 0.43 eV. The first polarisation lies at 11° from a and the last at 4° from c, 83° apart.", "Up to 10 eV, the mean ε₂, smoothed by 0.1 eV, has peaks of 8.1 at 3.6 eV, 6.6 at 5.7 eV and 4.1 at 8.8 eV.", "The mean index rises by 0.3276 from 656 to 486 nm, for an Abbe number of 5.1, which doesn't count, since the crystal absorbs at or near those wavelengths.", "Sunlight (AM1.5G) offers 15.3 mA/cm² above the band gap of 1.97 eV, of which a film 500 nm thick on a mirror, with no reflection at its front, absorbs 5.0 by direct transitions. With only the radiative loss of a perfect absorber with that gap, a film's efficiency would be 7.6%. With so indirect a gap a real film also absorbs with a phonon's help, as silicon does, and could be far more efficient.", "Spin–orbit coupling, which is left out, narrows the least direct gap by 0.14 eV, and may move the onsets by as much."]}, "run_times": {"this_property": ["HSE06 single point with band energies (6 atoms, 90 k-points, bands at 4 k-points): 17 s on 16 vCPUs (Intel Xeon).", "r²SCAN+rVV10 single point with independent-particle optics (6 atoms, 135 k-points, 68 bands, k·p interpolation between the k-points): 30 s on 4 vCPUs (Intel Xeon).", "r²SCAN+rVV10 single point with independent-particle optics (6 atoms, 135 k-points, 1 k-point for the optics, 12 empty bands): 27 s on 4 vCPUs (Intel Xeon).", "Together these used 8.3 vCPU-minutes."]}}